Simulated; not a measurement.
{"formula": "Te", "space_group": "C2/m", "property": "vacancy", "of": {"defect": "Te vacancy", "charge": 0}, "method": {"name": "r²SCAN+rVV10 supercell, relaxed in a fixed cell", "program": "dft", "known_error": "In 25 pure metals the vacancy's energy was 0.3 eV from the measured one on average and up to 1.1 eV off; no alloy or metallic compound was checked, and of magnetic compounds only two oxides, whose O vacancies were 0.3 and 0.9 eV too high."}, "notes": ["An element's sites are numbered in the order in which the structure lists them.", "The values leave out spin–orbit coupling."], "values": {"formation_energy_with_its_atom_put_in_its_element_eV": null, "element_as": null, "change_of_net_moment_muB": null}, "structure": {"cell": {"a": 7.538, "b": 4.272, "c": 5.968, "beta": 90.81}, "sites": [["Te", "2a", 0, 0, 0], ["Te", "4i", 0.3119, 0, 0.3381]], "relaxed_in": "r²SCAN+rVV10", "starting_structure": "a calculated one from the Materials Project"}, "ground_state": {"method": "r²SCAN+rVV10", "program": "dft", "energy_above_hull_meV_per_atom": 58, "magnetic_order": "none"}, "notes_on_the_results": {"notes": ["Its energy isn't settled. The crystal itself has a lower form, into which the defect lets it relax. With the atom put back, the supercell of 48 atoms relaxes to 20 meV per atom under the crystal, or 0.98 eV in all. There Te has moved furthest, by 0.34 Å, and to within 0.1 Å the space group is C2/m. In a supercell of 48 atoms that repeats every 11.9 Å, the calculation gave 0.46 eV for the vacancy on Te2, against trigonal Te (space group P3_121). The vacancy is set against the supercell relaxed without it, which lies 0.98 eV under the undistorted crystal. A lone vacancy's energy in this crystal may be very different, so nothing here counts as a value. A learned potential (PET-OMat) finds the crystal itself ready to distort, as DFT does, so DFT started from the undistorted crystal. Other minima weren't looked for, and one may be lower.", "The remaining notes are on the crystal's structure and ground state.", "The crystal lies 58 meV per atom above another structure of this formula, a measured one (COD 9008580) in space group P3_221, whose strongest bonds, judged by their lengths, form chains.", "Spin–orbit coupling takes the ground state's density of states at the Fermi level from 0.16 to 0.20 per eV per atom."]}, "run_times": {"this_property": ["The learned potential PET-OMat, relaxations of a supercell with a vacancy (47 atoms, 2 defect positions): 40 s on 16 vCPUs (AMD EPYC).", "r²SCAN+rVV10 relaxation in a fixed cell, 3 runs (16 k-points): from 57 s (47 atoms, 7 steps) to 2.8 min (47 atoms, 10 steps) on 16 vCPUs (AMD EPYC), summing to 5.3 min.", "r²SCAN+rVV10 single point, 3 runs: from 13 s (3 atoms, 1,600 k-points) to 2.8 min (47 atoms, 100 k-points) on 16 vCPUs (AMD EPYC), summing to 5.5 min.", "r²SCAN+rVV10 single point (3 atoms, 256 k-points): 13 s on 4 vCPUs (AMD EPYC).", "Together these used 3.1 vCPU-hours.", "Its runs, timed or not, include those on the perfect crystal, but not any shared ones behind its element's energy."]}}